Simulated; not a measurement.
{"formula": "ScTiSbO6", "space_group": "P-31c", "property": "infrared spectrum", "method": {"name": "r²SCAN, from the harmonic vibrations at Γ and the Born charges", "program": "dft", "known_error": "In our tests of r²SCAN on 200 measured infrared and Raman lines of 41 crystals, half of the frequencies were within 1.6% and nine in ten within 7%, soft ones worst, but no intensity was compared with a measurement."}, "notes": ["By symmetry, the optical modes are 3A1g + 8Eg, seen in Raman spectra alone; 5A2u + 9Eu, seen in infrared spectra alone; and 4A1u + 5A2g, seen in neither.", "Only a few kinds of bond are examined in naming a mode's motion, so it may also stretch others.", "The lines are at their harmonic, transverse frequencies. Stability away from Γ wasn't calculated. Intensities are areas, averaged over directions and for a mole of the formula as it's written. A relative one has the largest as 100, and is null where symmetry forbids the line. Brackets give the direction of the field that is absorbed. Only the main shares of the kinetic energy are given.", "The values leave out spin–orbit coupling.", "The remaining notes are on the crystal's structure and ground state.", "In a wide-gap oxide of Ti, V, Nb, Ta, Mo or W, the gap in r²SCAN is typically 0 to 15% below the measured edge of absorption, by our tests."], "structure": {"cell": {"a": 5.103, "c": 9.12}, "sites": [["Sc", "2b", 0, 0, 0], ["Ti", "2c", "1/3", "2/3", 0.25], ["Sb", "2d", "2/3", "1/3", 0.25], ["O", "12i", 0.0025, 0.3497, 0.1334]], "relaxed_in": "r²SCAN", "starting_structure": "a calculated one from the Alexandria database"}, "values": {"infrared_active_lines": 14, "strongest_line_cm-1": 297, "its_intensity_km_per_mol": 3114, "total_intensity_km_per_mol": 11461, "highest_polar_longitudinal_frequency_cm-1": 746, "lines": [{"frequency_cm-1": 106, "symmetry": "A2u (∥ c)", "relative_intensity": 8, "raman_active": false, "kinetic_energy": "Ti 50%, Sb 39%"}, {"frequency_cm-1": 107, "symmetry": "A2g", "relative_intensity": null, "raman_active": false, "kinetic_energy": "Sb 70%, Ti 25%"}, {"frequency_cm-1": 122, "symmetry": "Eg", "relative_intensity": null, "raman_active": true, "kinetic_energy": "Sb 53%, O 28%, Ti 18%"}, {"frequency_cm-1": 178, "symmetry": "A2g", "relative_intensity": null, "raman_active": false, "kinetic_energy": "Ti 50%, O 35%, Sb 16%"}, {"frequency_cm-1": 188, "symmetry": "Eu (⊥ c)", "relative_intensity": 18, "raman_active": false, "kinetic_energy": "Sc 81%"}, {"frequency_cm-1": 226, "symmetry": "A2u (∥ c)", "relative_intensity": 25, "raman_active": false, "kinetic_energy": "Sc 52%, O 44%"}, {"frequency_cm-1": 232, "symmetry": "Eu (⊥ c)", "relative_intensity": 9, "raman_active": false, "kinetic_energy": "O 77%"}, {"frequency_cm-1": 243, "symmetry": "Eu (⊥ c)", "relative_intensity": 33, "raman_active": false, "kinetic_energy": "Sc 73%, O 21%"}, {"frequency_cm-1": 284, "symmetry": "Eg", "relative_intensity": null, "raman_active": true, "kinetic_energy": "O 84%"}, {"frequency_cm-1": 297, "symmetry": "Eu (⊥ c)", "relative_intensity": 100, "raman_active": false, "kinetic_energy": "O 69%, Sb 18%"}, {"frequency_cm-1": 305, "symmetry": "A2u (∥ c)", "relative_intensity": 13, "raman_active": false, "kinetic_energy": "O 75%, Sc 16%"}, {"frequency_cm-1": 315, "symmetry": "A1u", "relative_intensity": null, "raman_active": false, "kinetic_energy": "Sc 88%"}, {"frequency_cm-1": 317, "symmetry": "Eg", "relative_intensity": null, "raman_active": true, "kinetic_energy": "O 77%, Ti 15%"}, {"frequency_cm-1": 354, "symmetry": "A2g", "relative_intensity": null, "raman_active": false, "kinetic_energy": "O 89%"}, {"frequency_cm-1": 367, "symmetry": "Eg", "relative_intensity": null, "raman_active": true, "kinetic_energy": "Ti 48%, Sb 26%, O 26%"}, {"frequency_cm-1": 369, "symmetry": "A1u", "relative_intensity": null, "raman_active": false, "kinetic_energy": "O 96%"}, {"frequency_cm-1": 374, "symmetry": "Eu (⊥ c)", "relative_intensity": 3, "raman_active": false, "kinetic_energy": "Ti 55%, Sb 22%"}, {"frequency_cm-1": 413, "symmetry": "A1g", "relative_intensity": null, "raman_active": true, "kinetic_energy": "O 100%"}, {"frequency_cm-1": 432, "symmetry": "Eu (⊥ c)", "relative_intensity": 65, "raman_active": false, "kinetic_energy": "O 95%", "motion": "stretches Ti–O"}, {"frequency_cm-1": 462, "symmetry": "Eg", "relative_intensity": null, "raman_active": true, "kinetic_energy": "O 98%", "motion": "stretches Ti–O"}, {"frequency_cm-1": 466, "symmetry": "Eu (⊥ c)", "relative_intensity": 30, "raman_active": false, "kinetic_energy": "O 97%", "motion": "stretches Ti–O"}, {"frequency_cm-1": 467, "symmetry": "A2u (∥ c)", "relative_intensity": 34, "raman_active": false, "kinetic_energy": "O 59%, Ti 22%", "motion": "stretches Ti–O"}, {"frequency_cm-1": 483, "symmetry": "Eg", "relative_intensity": null, "raman_active": true, "kinetic_energy": "O 99%", "motion": "stretches Ti–O"}, {"frequency_cm-1": 511, "symmetry": "A2g", "relative_intensity": null, "raman_active": false, "kinetic_energy": "O 94%", "motion": "stretches Ti–O and Sb–O"}, {"frequency_cm-1": 525, "symmetry": "Eu (⊥ c)", "relative_intensity": 8, "raman_active": false, "kinetic_energy": "O 98%", "motion": "stretches Sb–O"}, {"frequency_cm-1": 533, "symmetry": "Eg", "relative_intensity": null, "raman_active": true, "kinetic_energy": "O 95%", "motion": "stretches Sb–O"}, {"frequency_cm-1": 560, "symmetry": "A2u (∥ c)", "relative_intensity": 17, "raman_active": false, "kinetic_energy": "O 89%", "motion": "stretches Sb–O"}, {"frequency_cm-1": 627, "symmetry": "Eg", "relative_intensity": null, "raman_active": true, "kinetic_energy": "O 93%", "motion": "stretches Sb–O"}, {"frequency_cm-1": 627, "symmetry": "Eu (⊥ c)", "relative_intensity": 5, "raman_active": false, "kinetic_energy": "O 94%", "motion": "stretches Sb–O"}, {"frequency_cm-1": 638, "symmetry": "A1g", "relative_intensity": null, "raman_active": true, "kinetic_energy": "O 100%"}, {"frequency_cm-1": 649, "symmetry": "A1u", "relative_intensity": null, "raman_active": false, "kinetic_energy": "O 100%"}, {"frequency_cm-1": 695, "symmetry": "A1g", "relative_intensity": null, "raman_active": true, "kinetic_energy": "O 100%"}, {"frequency_cm-1": 695, "symmetry": "A1u", "relative_intensity": null, "raman_active": false, "kinetic_energy": "O 93%"}, {"frequency_cm-1": 733, "symmetry": "A2g", "relative_intensity": null, "raman_active": false, "kinetic_energy": "O 78%", "motion": "stretches Sb–O and Ti–O"}]}, "ground_state": {"method": "r²SCAN", "program": "dft", "energy_above_hull_meV_per_atom": 58, "magnetic_order": "none"}, "notes_on_the_results": {"notes": ["The Born charges, as means over directions and each element's atoms, are 4.52 for Sc, 5.48 for Ti, 4.77 for Sb and −2.46 for O. A line's dipole needn't follow from the mean Born charges, since their principal values run from 4.14 to 6.16 for Ti, from 3.35 to 5.48 for Sb and from −3.56 to −1.23 for O."]}, "run_times": {"this_property": ["r²SCAN DFPT Γ-point phonons, permittivity and Born charges with their ground state (18 atoms, 48 k-points, further k-points of its own for the field's response): 26 s on 16 vCPUs (AMD EPYC)."]}}